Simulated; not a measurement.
{"material": "amorphous Co₇₃Hf₁₃Mo₈B₆", "nominal_atomic_percent": {"B": 6.0, "Co": 73.0, "Hf": 13.0, "Mo": 8.0}, "how_its_cells_were_made": "The learned potential PET-OMat-S 1.0 cooled 4 melts of about 100 atoms (starting temperature 3800 to 4200 K) at 100 to 120 K/ps, with its pressure corrected to DFT's, to 45% of their starting temperature, and then to 300 K in a few ps. VASP, in r²SCAN at one k-point, with collinear spin from a ferromagnetic start, then relaxed each glass's atoms and volume at 0 K. So fast a quench leaves more disorder than a real glass has, and the composition may really crystallise or unmix.", "cell": "Number 2 of 4. One cell's values scatter about the glass's.", "atoms_in_the_cell": {"B": 6, "Co": 74, "Hf": 13, "Mo": 8}, "structure": {"method": "A learned potential's quench, relaxed in r²SCAN by VASP.", "cubic_cell_side_angstrom": 10.734, "positions_angstrom": {"B": [[8.14, 9.2, 1.68], [7.2, 6.09, 0.32], [2.04, 6.99, 8.82], [3.35, 1.78, 1.82], [2.51, 8.64, 5.16], [1.3, 4.19, 1.46]], "Co": [[9.38, 0.23, 8.86], [1.06, 7.36, 10.62], [3.39, 4.16, 0.64], [0.36, 0.89, 7.23], [7.32, 8.15, 0.14], [2.68, 5.19, 7.73], [7.46, 10.61, 2.95], [8.09, 7.44, 6.5], [8.56, 3.05, 4.63], [8.97, 7.39, 1.91], [9.53, 4.23, 8.81], [6.84, 4.37, 3.36], [10.58, 5.61, 1.66], [2.56, 3.4, 2.89], [4.68, 4.65, 9.24], [7.72, 0.68, 5.17], [0.9, 5.54, 5.95], [4.64, 0.82, 6.83], [4.45, 8.62, 4.57], [4.28, 6.93, 8.06], [5.31, 0.79, 2.04], [8.3, 8.74, 8.65], [4.03, 1.89, 4.35], [2.69, 7.78, 3.27], [1.09, 4.77, 10.11], [4.98, 9.72, 0.35], [9.86, 10.14, 2.17], [7.27, 4.6, 5.89], [1.37, 5.47, 3.63], [3.03, 10.58, 5.31], [5.46, 10.73, 4.55], [2.48, 3.9, 5.26], [6.27, 2.4, 5.97], [4.61, 0.28, 9.07], [1.63, 1.51, 4.36], [7.68, 4.31, 10.13], [0.49, 7.78, 2.32], [1.41, 0.38, 9.57], [5.17, 5.1, 6.87], [0.06, 3.42, 3.07], [3.21, 8.2, 1.12], [10.26, 7.51, 6.55], [1.16, 9.56, 0.86], [4.18, 9.0, 6.83], [2.29, 1.87, 6.5], [3.09, 0.3, 0.38], [8.34, 4.72, 1.63], [4.13, 3.18, 6.81], [6.55, 9.27, 6.18], [3.14, 6.14, 10.19], [6.46, 2.08, 3.65], [6.86, 2.68, 1.01], [9.6, 9.11, 0.05], [4.91, 4.1, 4.67], [4.64, 2.15, 0.13], [4.85, 3.16, 2.36], [6.88, 6.49, 2.29], [0.79, 3.72, 7.48], [0.77, 9.69, 5.95], [5.74, 4.71, 0.67], [0.13, 3.17, 5.34], [2.04, 7.8, 7.01], [1.73, 2.49, 0.43], [0.13, 2.28, 9.16], [2.14, 6.05, 1.51], [2.51, 10.51, 7.64], [7.07, 0.38, 7.81], [0.84, 7.53, 4.71], [0.41, 6.06, 8.21], [10.09, 0.79, 4.62], [9.34, 5.21, 6.75], [1.0, 9.73, 3.67], [10.22, 0.77, 0.21], [8.43, 2.17, 9.72]], "Hf": [[9.45, 6.47, 10.19], [8.87, 2.37, 7.06], [6.1, 2.62, 8.69], [5.85, 8.76, 2.48], [9.39, 5.63, 4.1], [2.88, 2.57, 8.96], [0.33, 8.92, 8.63], [6.2, 6.77, 5.0], [9.0, 8.79, 4.18], [8.84, 1.83, 2.39], [6.98, 6.06, 8.39], [7.25, 0.11, 10.71], [4.36, 5.8, 2.71]], "Mo": [[3.13, 8.85, 9.43], [10.06, 3.41, 0.5], [1.07, 1.05, 2.12], [3.37, 6.37, 5.44], [5.2, 7.12, 10.68], [3.27, 10.33, 2.78], [9.08, 10.03, 6.65], [5.84, 8.89, 8.72]]}}, "density": {"method": "The volume that VASP's r²SCAN gave after the learned potential's quench.", "known_error": "Against 31 measured amorphous metals it was 3% high on average, and its root-mean-square error in a change was 9%.", "g_per_cm3": 10.1}}